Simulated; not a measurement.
{"formula": "BaCd2Sb2", "space_group": "P-3m1", "property": "Mössbauer parameters", "of": {"nucleus": "121Sb"}, "method": {"name": "r²SCAN+rVV10", "program": "dft", "known_error": "In our tests its isomer shifts missed 16 measured ones by 0.5 mm/s on average, and its quadrupole couplings missed 83 measured ones of various elements, three of them Sb's, by 10% in the median."}, "notes": ["The parameters are for atoms at rest. Velocities are for the γ ray of 37.13 keV. The coupling is eQVzz, for the ground level's tabulated quadrupole moment Q of −543 mb (Stone, IAEA, INDC(NDS)-0833, 2021).", "The isomer shift is against InSb, from the density at the nucleus by a straight line that is fitted to the measured shifts of 16 sites. In our tests that line put InSb itself at +0.47 mm/s, and not at zero. How well it ranks similar crystals hasn't been tested.", "Spin–orbit coupling is left out, which can move the gradients at and beside Sb. In our tests it moved some heavy elements' by next to nothing, and Bi's in Bi₂Se₃ by over half.", "The remaining notes are on the crystal's structure and ground state.", "With spin–orbit coupling a gap in r²SCAN+rVV10 is usually too narrow, so it needn't be nearer the real one than the gap without."], "caution": "The crystal's structure or ground state is in some doubt; see the notes after the results.", "structure": {"cell": {"a": 4.789, "c": 8.084}, "sites": [["Ba", "1a", 0, 0, 0], ["Cd", "2d", "1/3", "2/3", 0.3688], ["Sb", "2d", "1/3", "2/3", 0.7369]], "relaxed_in": "r²SCAN+rVV10", "starting_structure": "a calculated one from the Materials Project"}, "values": {"sites": {"Sb": {"isomer_shift_mm_per_s": 0.8, "quadrupole_coupling_mm_per_s": 2.05, "Vzz_1e21_V_per_m2": -4.68, "asymmetry": 0, "Vzz_axis": "along c (towards a neighbouring Cd)"}}}, "ground_state": {"method": "r²SCAN+rVV10", "program": "dft", "energy_above_hull_meV_per_atom": 0, "magnetic_order": "none"}, "notes_on_the_results": {"notes": ["By Löwdin's projections, Sb's valence shell holds 1.68 s and 4.38 p electrons, of which the p orbital along the axis of Vzz holds 1.50 electrons, and the two across it 1.44 each on average. These counts move charge from anions to cations, so they compare only between sites with like neighbours, and to about 0.03 electron. In our tests an imbalance of under 0.2 electron followed the gradient poorly. In a few test crystals an s electron was worth about −19 mm/s of shift, and a p electron +1.", "The remaining notes are on the crystal's structure and ground state.", "Learned potentials relaxed some other structures of this formula and put them higher, and DFT didn't calculate them, so one may still be lower.", "In r²SCAN+rVV10, a gap as narrow as this crystal's is often half the real one, or less."]}, "run_times": {"this_property": ["r²SCAN+rVV10 single point with electric field gradients (5 atoms, 288 k-points): 17 s on 4 vCPUs (Intel Xeon).", "r²SCAN+rVV10 single point (5 atoms, 288 k-points): 15 s on 4 vCPUs (Intel Xeon).", "Together these used 2.1 vCPU-minutes."]}}